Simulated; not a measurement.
{"material": "amorphous Hf₀.₉Sc₀.₁O₁.₉₅ on GaP", "family": "amorphous insulators on silicon, germanium and other cubic channels", "design": {"channel": "GaP", "host": "Hf", "guest": "Sc", "share": 0.1, "nitrogen": 0}, "what": "one periodic stack of amorphous Hf₀.₉Sc₀.₁O₁.₉₅ and GaP(001), with two interfaces", "formula": "Ga48Hf36Sc4O90P40", "method": "A stack is periodic, with two abrupt interfaces on GaP(001), and has no native oxide, interlayer, hydrogen or fixed charge. Both of the channel's faces end in Ga. The insulator has just enough extra anions to take the electrons of the faces' cut bonds. The insulator was melted and quenched between the faces by the learned potential PET-MAD, with every mass set to 25 u, under restraints that keep the channel whole, its back bonds free of anions, the anions apart and the film unpolarised. Then r²SCAN relaxed it for up to about eight steps at one k-point, with the channel's inner planes held, and lined up the two sides by the potentials at their atoms. The insulator's edges are medians over 6 cells of the glass alone, which PET-MAD quenched and r²SCAN relaxed. They are from PBE0 with 1/ε∞ of exact exchange, in one snapshot of PET-MAD's zero-point and 300 K vibrations. The channel's edges are HSE06's at r²SCAN's lattice, with the valence edge raised as spin–orbit coupling raises r²SCAN's. The code is our DFT code, but for the channel's lattice and spin–orbit shift and the glass's ε∞, which are VASP's.", "check_against_measurements": {"summary": "This method failed its check, against internal photoemission from one group on 12 channels and photoemission from seven groups on silicon. Between channels, a change in the insulator's conduction edge over the channel's valence edge was 0.68 eV off (root mean square), where 0.5 was allowed and predicting no change gives 0.70. A change of insulator was 0.69 eV off for electrons, against 0.64, and 0.87 for holes, against 0.92. Without silica, both were about twice as far off as predicting no change. Against internal photoemission, the conduction edges of insulators other than silica lay 0.5 eV too low on silicon, on average, and 0.5 eV too high on germanium. Barriers for holes were 0.7 eV too high on average, and Al₂O₃'s and HfO₂'s on silicon 0.9 to 2.3 eV too high. Nine of the alloy channels weren't compared, SiGe among them. The channel's gap, which the barrier for electrons subtracts, is unchecked, as are the density, the permittivity and the bonds.", "properties": {}}, "caveats": ["The potential feels no long-range field, and it sets where the ions near the interface end up, and so the interface's dipole. Melting eight pairs again in r²SCAN moved their mean barriers by up to 0.7 eV, and the standard errors leave that out.", "A stack has a gap if r²SCAN gives it over 0.3 eV at its one k-point. The others are averaged in, and the mean is unsound if they are the majority.", "By our own rule, a cell is partly crystallised if its cations' strongest Bragg peak is over half a perfect crystal's. Glassy ones have 0.15 to 0.4 of it, and some lie between.", "The hybrid's gaps of these glasses can miss those of real films by about 2 eV either way. Silica's is 9.9 eV against a measured 8.9 (Afanas'ev and Stesmans, 2000)."], "this_stack": {"electron_barrier_ev": 1.808, "hole_barrier_ev": 2.017, "r2scan_gap_at_one_k_point_ev": 1.829}, "mean_of_all_stacks": {"electron_barrier_ev": 1.496, "hole_barrier_ev": 2.329, "percent_with_a_gap": 100.0}, "partly_crystallised": false, "strongest_bragg_peak_of_the_cations": 0.236, "mean_atom_of_the_channel_faces": {"bonds_to_insulator_anions": 2.0, "bonds_to_insulator_cations": 0.062, "bonds_along_the_face": 0.0, "share_with_under_four_bonds": 0.188}, "largest_force_left_ev_angstrom": 0.135, "quench_ps": 13.8, "structure_from_learned_potential": {"lattice_angstrom": [[10.9, 0.0, 0.0], [0.0, 10.9, 0.0], [0.0, 0.0, 30.35]], "sites_fractional": [["Ga", 0.0008, 0.0335, 0.4516], ["Ga", 0.2201, 0.2324, 0.4362], ["Ga", 0.0184, 0.5216, 0.4465], ["Ga", 0.2729, 0.7648, 0.4619], ["Ga", 0.5073, 0.9868, 0.4479], ["Ga", 0.7172, 0.2217, 0.4506], ["Ga", 0.5036, 0.5154, 0.458], ["Ga", 0.7327, 0.7226, 0.4516], ["P", 0.1255, 0.3856, 0.3993], ["P", 0.3786, 0.1218, 0.4062], ["P", 0.1248, 0.8796, 0.4152], ["P", 0.3792, 0.6353, 0.4087], ["P", 0.6117, 0.372, 0.4091], ["P", 0.8673, 0.1304, 0.402], ["P", 0.6252, 0.862, 0.4025], ["P", 0.8767, 0.6284, 0.4043], ["Ga", 0.9968, 0.251, 0.3577], ["Ga", 0.246, 0.9949, 0.362], ["Ga", 0.0024, 0.7567, 0.362], ["Ga", 0.2599, 0.5097, 0.3597], ["Ga", 0.4988, 0.2518, 0.3596], ["Ga", 0.7482, 0.9953, 0.3594], ["Ga", 0.4976, 0.748, 0.3585], ["Ga", 0.748, 0.4957, 0.3621], ["P", 0.125, 0.125, 0.3143], ["P", 0.375, 0.375, 0.3143], ["P", 0.125, 0.625, 0.3143], ["P", 0.375, 0.875, 0.3143], ["P", 0.625, 0.125, 0.3143], ["P", 0.875, 0.375, 0.3143], ["P", 0.625, 0.625, 0.3143], ["P", 0.875, 0.875, 0.3143], ["Ga", 0.0, 0.0, 0.2694], ["Ga", 0.25, 0.25, 0.2694], ["Ga", 0.0, 0.5, 0.2694], ["Ga", 0.25, 0.75, 0.2694], ["Ga", 0.5, 0.0, 0.2694], ["Ga", 0.75, 0.25, 0.2694], ["Ga", 0.5, 0.5, 0.2694], ["Ga", 0.75, 0.75, 0.2694], ["P", 0.125, 0.375, 0.2245], ["P", 0.375, 0.125, 0.2245], ["P", 0.125, 0.875, 0.2245], ["P", 0.375, 0.625, 0.2245], ["P", 0.625, 0.375, 0.2245], ["P", 0.875, 0.125, 0.2245], ["P", 0.625, 0.875, 0.2245], ["P", 0.875, 0.625, 0.2245], ["Ga", 0.0, 0.25, 0.1796], ["Ga", 0.25, 0.0, 0.1796], ["Ga", 0.0, 0.75, 0.1796], ["Ga", 0.25, 0.5, 0.1796], ["Ga", 0.5, 0.25, 0.1796], ["Ga", 0.75, 0.0, 0.1796], ["Ga", 0.5, 0.75, 0.1796], ["Ga", 0.75, 0.5, 0.1796], ["P", 0.125, 0.125, 0.1347], ["P", 0.375, 0.375, 0.1347], ["P", 0.125, 0.625, 0.1347], ["P", 0.375, 0.875, 0.1347], ["P", 0.625, 0.125, 0.1347], ["P", 0.875, 0.375, 0.1347], ["P", 0.625, 0.625, 0.1347], ["P", 0.875, 0.875, 0.1347], ["Ga", 0.0004, 0.0009, 0.0888], ["Ga", 0.2516, 0.2487, 0.0893], ["Ga", 0.0007, 0.4956, 0.09], ["Ga", 0.2561, 0.7474, 0.091], ["Ga", 0.5108, 0.9921, 0.0885], ["Ga", 0.7569, 0.2444, 0.0891], ["Ga", 0.4954, 0.5031, 0.0916], ["Ga", 0.7507, 0.7502, 0.0896], ["P", 0.1205, 0.3685, 0.0408], ["P", 0.3747, 0.1146, 0.0475], ["P", 0.1316, 0.8701, 0.048], ["P", 0.3832, 0.6285, 0.0415], ["P", 0.625, 0.3794, 0.05], ["P", 0.8799, 0.1212, 0.0388], ["P", 0.6328, 0.8663, 0.0414], ["P", 0.8763, 0.6205, 0.0461], ["Ga", 0.0257, 0.2176, 0.9915], ["Ga", 0.2608, 0.9775, 0.9999], ["Ga", 0.0067, 0.7465, 0.0057], ["Ga", 0.2128, 0.5393, 0.0114], ["Ga", 0.5031, 0.2434, 0.0125], ["Ga", 0.7776, 0.9675, 0.9952], ["Ga", 0.5083, 0.7466, 0.9882], ["Ga", 0.7281, 0.5171, 0.0046], ["Hf", 0.1424, 0.0917, 0.9129], ["O", 0.233, 0.0593, 0.671], ["Hf", 0.7118, 0.483, 0.8008], ["O", 0.6656, 0.0832, 0.7393], ["Hf", 0.449, 0.5989, 0.8708], ["O", 0.2672, 0.2161, 0.8955], ["O", 0.2719, 0.5294, 0.883], ["O", 0.624, 0.4812, 0.5652], ["O", 0.9779, 0.2457, 0.6502], ["O", 0.7268, 0.3761, 0.6497], ["O", 0.8484, 0.6269, 0.5469], ["Hf", 0.0719, 0.1453, 0.6918], ["O", 0.2815, 0.0092, 0.5617], ["Hf", 0.3981, 0.871, 0.5506], ["O", 0.997, 0.5188, 0.7421], ["O", 0.4598, 0.4215, 0.6446], ["O", 0.1871, 0.5456, 0.5934], ["O", 0.4356, 0.1211, 0.7886], ["Hf", 0.8381, 0.7265, 0.5986], ["O", 0.3683, 0.7654, 0.855], ["O", 0.6589, 0.6526, 0.9736], ["Hf", 0.6288, 0.0022, 0.6139], ["O", 0.9004, 0.6643, 0.9112], ["O", 0.4593, 0.7183, 0.5964], ["Hf", 0.9448, 0.8483, 0.905], ["O", 0.6072, 0.9566, 0.8224], ["Hf", 0.3149, 0.1071, 0.6143], ["O", 0.776, 0.2121, 0.9027], ["O", 0.7518, 0.4497, 0.8684], ["O", 0.6342, 0.6844, 0.8615], ["O", 0.4948, 0.0091, 0.8967], ["O", 0.5298, 0.2532, 0.9562], ["O", 0.643, 0.3179, 0.7758], ["O", 0.162, 0.2877, 0.7222], ["O", 0.9217, 0.8649, 0.9716], ["O", 0.0997, 0.7243, 0.7153], ["O", 0.1421, 0.6048, 0.475], ["O", 0.8854, 0.3794, 0.5713], ["O", 0.2288, 0.283, 0.6299], ["Hf", 0.0712, 0.3688, 0.6001], ["O", 0.7653, 0.8871, 0.5863], ["O", 0.4487, 0.7119, 0.9297], ["O", 0.2898, 0.7275, 0.5234], ["O", 0.8172, 0.1104, 0.8235], ["Hf", 0.2113, 0.8129, 0.8227], ["O", 0.2935, 0.7378, 0.7679], ["O", 0.8649, 0.3571, 0.8062], ["O", 0.7901, 0.884, 0.8738], ["O", 0.809, 0.6437, 0.7987], ["Hf", 0.1964, 0.3659, 0.8575], ["O", 0.5071, 0.6492, 0.6805], ["O", 0.1617, 0.445, 0.7985], ["Hf", 0.7829, 0.1988, 0.7662], ["O", 0.7363, 0.114, 0.5726], ["O", 0.0035, 0.7606, 0.6168], ["O", 0.8555, 0.6903, 0.7018], ["O", 0.5686, 0.2093, 0.8651], ["Hf", 0.8459, 0.4812, 0.6887], ["O", 0.1011, 0.1708, 0.4717], ["O", 0.2725, 0.9873, 0.8615], ["O", 0.6556, 0.5831, 0.4785], ["O", 0.4532, 0.2662, 0.7114], ["Hf", 0.2026, 0.5841, 0.7528], ["Hf", 0.459, 0.3359, 0.7772], ["Hf", 0.5779, 0.2714, 0.6619], ["Hf", 0.6339, 0.3284, 0.9117], ["O", 0.0402, 0.4388, 0.8869], ["O", 0.0904, 0.6796, 0.8019], ["O", 0.7612, 0.439, 0.9523], ["Hf", 0.4351, 0.8097, 0.6608], ["O", 0.6234, 0.866, 0.6652], ["O", 0.7015, 0.1348, 0.654], ["Hf", 0.9686, 0.2589, 0.5146], ["O", 0.9889, 0.5057, 0.6442], ["O", 0.7185, 0.6276, 0.6378], ["O", 0.407, 0.8914, 0.9806], ["O", 0.6261, 0.8051, 0.7581], ["O", 0.6992, 0.532, 0.7312], ["O", 0.2114, 0.9331, 0.9403], ["O", 0.1482, 0.9416, 0.7812], ["O", 0.0394, 0.969, 0.7019], ["Hf", 0.3748, 0.8791, 0.9118], ["Hf", 0.9504, 0.7116, 0.7591], ["O", 0.975, 0.1527, 0.7552], ["O", 0.3535, 0.4589, 0.7463], ["Hf", 0.2355, 0.539, 0.5262], ["Hf", 0.1222, 0.6503, 0.6439], ["Hf", 0.1975, 0.8892, 0.7151], ["O", 0.4869, 0.1753, 0.6169], ["O", 0.4011, 0.8916, 0.4814], ["Hf", 0.3999, 0.1307, 0.8541], ["O", 0.4369, 0.9535, 0.6193], ["O", 0.3995, 0.9152, 0.7172], ["Hf", 0.0248, 0.3447, 0.7691], ["O", 0.5645, 0.9498, 0.5482], ["O", 0.3894, 0.4776, 0.501], ["Sc", 0.9118, 0.3044, 0.8727], ["O", 0.1141, 0.6308, 0.9741], ["O", 0.7737, 0.2833, 0.503], ["O", 0.9302, 0.4338, 0.4854], ["O", 0.8652, 0.3293, 0.7241], ["Hf", 0.687, 0.0546, 0.881], ["O", 0.5472, 0.4943, 0.9108], ["O", 0.2181, 0.5327, 0.6864], ["O", 0.1591, 0.1153, 0.982], ["Hf", 0.771, 0.4744, 0.5259], ["Hf", 0.5337, 0.9822, 0.76], ["Sc", 0.094, 0.6007, 0.9056], ["Hf", 0.6712, 0.7082, 0.7035], ["Hf", 0.5509, 0.5636, 0.6154], ["O", 0.0653, 0.2405, 0.8333], ["Hf", 0.7201, 0.8062, 0.818], ["O", 0.0131, 0.0031, 0.8757], ["O", 0.3582, 0.3095, 0.83], ["O", 0.1276, 0.3816, 0.535], ["Sc", 0.8293, 0.2298, 0.6103], ["O", 0.0121, 0.2217, 0.9306], ["O", 0.8893, 0.8682, 0.7905], ["Hf", 0.3088, 0.3755, 0.6849], ["O", 0.717, 0.0043, 0.9428], ["O", 0.0159, 0.1989, 0.5729], ["O", 0.1041, 0.7715, 0.8812], ["O", 0.7791, 0.8347, 0.4915], ["Hf", 0.7435, 0.988, 0.5217], ["O", 0.9082, 0.0663, 0.502], ["O", 0.6363, 0.0794, 0.4736], ["O", 0.5262, 0.4956, 0.8155], ["Hf", 0.7263, 0.5946, 0.9116], ["O", 0.2519, 0.7888, 0.6577], ["Sc", 0.9859, 0.0304, 0.8074]]}, "structure_after_r2scan": {"lattice_angstrom": [[10.9, 0.0, 0.0], [0.0, 10.9, 0.0], [0.0, 0.0, 30.35]], "sites_fractional": [["Ga", 0.9983, 0.0327, 0.4504], ["Ga", 0.2204, 0.2339, 0.4364], ["Ga", 0.0151, 0.5198, 0.4466], ["Ga", 0.2649, 0.763, 0.4601], ["Ga", 0.5027, 0.9858, 0.4466], ["Ga", 0.7141, 0.2207, 0.4491], ["Ga", 0.4998, 0.5152, 0.4567], ["Ga", 0.7302, 0.7215, 0.452], ["P", 0.1249, 0.3863, 0.3991], ["P", 0.3764, 0.1221, 0.4052], ["P", 0.1221, 0.8797, 0.4139], ["P", 0.3772, 0.6361, 0.4078], ["P", 0.6093, 0.3721, 0.4082], ["P", 0.8651, 0.1303, 0.4011], ["P", 0.6243, 0.8609, 0.4023], ["P", 0.8745, 0.6287, 0.4044], ["Ga", 0.9969, 0.2509, 0.3579], ["Ga", 0.2448, 0.9948, 0.3616], ["Ga", 0.0012, 0.7552, 0.3618], ["Ga", 0.2593, 0.5091, 0.3595], ["Ga", 0.4977, 0.2508, 0.3592], ["Ga", 0.747, 0.9941, 0.3592], ["Ga", 0.4972, 0.7474, 0.3582], ["Ga", 0.747, 0.4956, 0.3623], ["P", 0.125, 0.125, 0.3143], ["P", 0.375, 0.375, 0.3143], ["P", 0.125, 0.625, 0.3143], ["P", 0.375, 0.875, 0.3143], ["P", 0.625, 0.125, 0.3143], ["P", 0.875, 0.375, 0.3143], ["P", 0.625, 0.625, 0.3143], ["P", 0.875, 0.875, 0.3143], ["Ga", 0.0, 0.0, 0.2694], ["Ga", 0.25, 0.25, 0.2694], ["Ga", 0.0, 0.5, 0.2694], ["Ga", 0.25, 0.75, 0.2694], ["Ga", 0.5, 0.0, 0.2694], ["Ga", 0.75, 0.25, 0.2694], ["Ga", 0.5, 0.5, 0.2694], ["Ga", 0.75, 0.75, 0.2694], ["P", 0.125, 0.375, 0.2245], ["P", 0.375, 0.125, 0.2245], ["P", 0.125, 0.875, 0.2245], ["P", 0.375, 0.625, 0.2245], ["P", 0.625, 0.375, 0.2245], ["P", 0.875, 0.125, 0.2245], ["P", 0.625, 0.875, 0.2245], ["P", 0.875, 0.625, 0.2245], ["Ga", 0.0, 0.25, 0.1796], ["Ga", 0.25, 0.0, 0.1796], ["Ga", 0.0, 0.75, 0.1796], ["Ga", 0.25, 0.5, 0.1796], ["Ga", 0.5, 0.25, 0.1796], ["Ga", 0.75, 0.0, 0.1796], ["Ga", 0.5, 0.75, 0.1796], ["Ga", 0.75, 0.5, 0.1796], ["P", 0.125, 0.125, 0.1347], ["P", 0.375, 0.375, 0.1347], ["P", 0.125, 0.625, 0.1347], ["P", 0.375, 0.875, 0.1347], ["P", 0.625, 0.125, 0.1347], ["P", 0.875, 0.375, 0.1347], ["P", 0.625, 0.625, 0.1347], ["P", 0.875, 0.875, 0.1347], ["Ga", 0.0005, 0.0008, 0.0884], ["Ga", 0.2506, 0.2495, 0.089], ["Ga", 0.0003, 0.4958, 0.0896], ["Ga", 0.2561, 0.7472, 0.091], ["Ga", 0.5101, 0.993, 0.0881], ["Ga", 0.7565, 0.2445, 0.0888], ["Ga", 0.4953, 0.5027, 0.0911], ["Ga", 0.7502, 0.7509, 0.0888], ["P", 0.1197, 0.3687, 0.04], ["P", 0.3715, 0.1136, 0.0468], ["P", 0.1342, 0.8711, 0.048], ["P", 0.3822, 0.6292, 0.0409], ["P", 0.6246, 0.3788, 0.049], ["P", 0.8792, 0.1222, 0.0381], ["P", 0.6328, 0.8683, 0.0394], ["P", 0.8751, 0.6191, 0.0454], ["Ga", 0.0244, 0.2199, 0.9901], ["Ga", 0.2593, 0.9781, 0.9979], ["Ga", 0.0107, 0.7438, 0.0065], ["Ga", 0.2126, 0.5386, 0.0094], ["Ga", 0.5026, 0.2411, 0.0122], ["Ga", 0.786, 0.9645, 0.994], ["Ga", 0.5046, 0.7461, 0.9874], ["Ga", 0.7271, 0.5161, 0.003], ["Hf", 0.1361, 0.0906, 0.9112], ["O", 0.2168, 0.0602, 0.6675], ["Hf", 0.7009, 0.4795, 0.7998], ["O", 0.6535, 0.0824, 0.7368], ["Hf", 0.4381, 0.598, 0.8706], ["O", 0.2594, 0.2173, 0.8939], ["O", 0.2604, 0.5326, 0.8814], ["O", 0.6177, 0.4789, 0.5638], ["O", 0.9687, 0.2283, 0.6446], ["O", 0.7139, 0.3761, 0.6487], ["O", 0.8455, 0.6184, 0.5443], ["Hf", 0.0576, 0.1403, 0.6908], ["O", 0.2732, 0.0122, 0.557], ["Hf", 0.3896, 0.8745, 0.5481], ["O", 0.9834, 0.5144, 0.7412], ["O", 0.4472, 0.4237, 0.6428], ["O", 0.1802, 0.5488, 0.5925], ["O", 0.4255, 0.1224, 0.7868], ["Hf", 0.8276, 0.7237, 0.5945], ["O", 0.3564, 0.7643, 0.8543], ["O", 0.6523, 0.6494, 0.9726], ["Hf", 0.6168, 0.0008, 0.6119], ["O", 0.8833, 0.6735, 0.9111], ["O", 0.4507, 0.7182, 0.5935], ["Hf", 0.9176, 0.8607, 0.9067], ["O", 0.5925, 0.9548, 0.8191], ["Hf", 0.2971, 0.1096, 0.6105], ["O", 0.7674, 0.2081, 0.9009], ["O", 0.7429, 0.4486, 0.867], ["O", 0.623, 0.6815, 0.8593], ["O", 0.4968, 0.0099, 0.8954], ["O", 0.5341, 0.2385, 0.9559], ["O", 0.6324, 0.3184, 0.7718], ["O", 0.1478, 0.2859, 0.72], ["O", 0.9273, 0.8631, 0.9745], ["O", 0.088, 0.721, 0.7143], ["O", 0.1386, 0.609, 0.4729], ["O", 0.8828, 0.3639, 0.5689], ["O", 0.2227, 0.2891, 0.6282], ["Hf", 0.0685, 0.3673, 0.5966], ["O", 0.7518, 0.8838, 0.584], ["O", 0.4476, 0.7124, 0.9277], ["O", 0.2806, 0.7323, 0.5218], ["O", 0.7992, 0.1064, 0.8206], ["Hf", 0.1968, 0.8128, 0.8238], ["O", 0.2798, 0.7408, 0.767], ["O", 0.8516, 0.3535, 0.8038], ["O", 0.7823, 0.8855, 0.8644], ["O", 0.7968, 0.64, 0.7967], ["Hf", 0.1861, 0.3693, 0.8572], ["O", 0.497, 0.6501, 0.6773], ["O", 0.1513, 0.4442, 0.7973], ["Hf", 0.7714, 0.1983, 0.7635], ["O", 0.7346, 0.1119, 0.5727], ["O", 0.9908, 0.7562, 0.6149], ["O", 0.8454, 0.6865, 0.7001], ["O", 0.5611, 0.2128, 0.8621], ["Hf", 0.8384, 0.4798, 0.6887], ["O", 0.0965, 0.1704, 0.4686], ["O", 0.2691, 0.9885, 0.8601], ["O", 0.6537, 0.5785, 0.4768], ["O", 0.4389, 0.2668, 0.71], ["Hf", 0.1929, 0.5841, 0.7523], ["Hf", 0.4478, 0.337, 0.7759], ["Hf", 0.5596, 0.2736, 0.66], ["Hf", 0.6265, 0.3257, 0.9107], ["O", 0.0276, 0.4456, 0.8851], ["O", 0.079, 0.6776, 0.8011], ["O", 0.7544, 0.4381, 0.9499], ["Hf", 0.422, 0.8107, 0.6581], ["O", 0.6107, 0.8666, 0.6626], ["O", 0.6818, 0.1351, 0.6527], ["Hf", 0.9661, 0.2545, 0.5139], ["O", 0.9792, 0.4989, 0.643], ["O", 0.7078, 0.6305, 0.6346], ["O", 0.4071, 0.8922, 0.9785], ["O", 0.6115, 0.8049, 0.7542], ["O", 0.689, 0.5303, 0.7292], ["O", 0.2118, 0.9343, 0.9385], ["O", 0.1335, 0.9392, 0.7816], ["O", 0.029, 0.9642, 0.702], ["Hf", 0.3741, 0.8808, 0.9101], ["Hf", 0.939, 0.7079, 0.7579], ["O", 0.9639, 0.1483, 0.7557], ["O", 0.3427, 0.4597, 0.7454], ["Hf", 0.2306, 0.5442, 0.5253], ["Hf", 0.1095, 0.6476, 0.643], ["Hf", 0.1867, 0.8844, 0.7151], ["O", 0.4693, 0.1774, 0.6149], ["O", 0.396, 0.8895, 0.4787], ["Hf", 0.3928, 0.1337, 0.8526], ["O", 0.4225, 0.9538, 0.6162], ["O", 0.3863, 0.9161, 0.7145], ["Hf", 0.0159, 0.3408, 0.7688], ["O", 0.5556, 0.9558, 0.5457], ["O", 0.3832, 0.481, 0.499], ["Sc", 0.904, 0.3087, 0.8724], ["O", 0.112, 0.6301, 0.9727], ["O", 0.7643, 0.279, 0.5023], ["O", 0.9211, 0.426, 0.4819], ["O", 0.8601, 0.3208, 0.7202], ["Hf", 0.6836, 0.0529, 0.8761], ["O", 0.5355, 0.4889, 0.9094], ["O", 0.2063, 0.5326, 0.686], ["O", 0.1538, 0.114, 0.9799], ["Hf", 0.7641, 0.4672, 0.524], ["Hf", 0.5209, 0.9829, 0.7577], ["Sc", 0.0764, 0.6092, 0.9047], ["Hf", 0.6609, 0.7077, 0.7004], ["Hf", 0.5402, 0.5641, 0.6131], ["O", 0.053, 0.2474, 0.833], ["Hf", 0.7033, 0.8011, 0.8137], ["O", 0.0021, 0.0058, 0.8748], ["O", 0.3437, 0.3083, 0.8276], ["O", 0.1191, 0.3947, 0.5311], ["Sc", 0.809, 0.2339, 0.6132], ["O", 0.008, 0.2246, 0.9291], ["O", 0.8713, 0.8655, 0.7841], ["Hf", 0.2951, 0.3757, 0.684], ["O", 0.7604, 0.9789, 0.9348], ["O", 0.0501, 0.1995, 0.567], ["O", 0.0834, 0.7785, 0.8799], ["O", 0.7729, 0.8342, 0.492], ["Hf", 0.7373, 0.9902, 0.5208], ["O", 0.9041, 0.0659, 0.5005], ["O", 0.6329, 0.0778, 0.4712], ["O", 0.5154, 0.4929, 0.8142], ["Hf", 0.715, 0.5941, 0.9102], ["O", 0.2394, 0.7863, 0.6567], ["Sc", 0.9669, 0.0201, 0.8058]]}, "definitions": "The barrier for holes is the channel's valence edge less the insulator's, and that for electrons is the insulator's conduction edge less the channel's. By our own rule, the glass's valence edge passes over one filled level for every 20 anions, which in oxides usually puts it 0.2 to 0.7 eV under the highest, and with nitrogen can put it further. Its conduction edge passes over up to as many empty levels that are spread over fewer than ten atoms.", "run_times": ["r²SCAN and HSE06 on the channel's crystal in our DFT code (8 atoms): 15 s on 16 vCPUs (AMD EPYC).", "melt, quench and vibrations of the glass with PET-MAD, 6 runs (106 atoms): 2,211 to 2,326 s each on 4 vCPUs (AMD EPYC).", "r²SCAN relaxation of the glass in our DFT code, 6 runs (106 atoms): 157 to 809 s each on 16 vCPUs (AMD EPYC, Intel Xeon).", "levels of the glass in our DFT code, once with HSE06 and twice with dielectric-dependent PBE0, 6 runs (106 atoms): 526 to 819 s each on 16 vCPUs (AMD EPYC, Intel Xeon).", "melt and quench of the insulator on the channel with PET-MAD, 10 runs (218 atoms): 744 to 1,340 s each on 16 vCPUs (AMD EPYC, Intel Xeon).", "r²SCAN relaxation of the stack in our DFT code, 10 runs (218 atoms): 202 to 871 s each on 16 vCPUs (AMD EPYC, Intel Xeon)."]}